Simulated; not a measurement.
{"formula": "V2Ru5Si", "space_group": "Pbam", "property": "optical response and colour of a metal", "method": {"name": "r²SCAN", "program": "dft", "known_error": "In our tests on 21 metals, its reflectance near 633 nm missed the measured one by 4 percentage points in the median, but by 19 to 28 in copper, TiN and AuAl₂, and in an earlier test by 38 in VN."}, "notes": ["The spectrum is that of independent particles, without local fields or spin–orbit coupling. The free electrons' damping isn't calculated, but taken as 0.1 eV. The transitions between bands are smeared by 0.1 eV, and their lifetimes, which would smooth peaks and dips, are left out.", "A reflectance is a flat surface's at normal incidence, and the colour is that of its mirror reflection in daylight. They and ε are means over polarisations. The film is free-standing and has that mean ε, and the sunlight is AM1.5G. The sphere is far smaller than the wavelength, and a value for a range is a mean over photon energy.", "The lowest plasmon is taken as the first energy at which ε₁ rises through zero with an ε₂ under 2, or under 5 if that zero is sharp. The strongest peak of energy loss can lie far higher. Over 8 eV ε₁ often grazes zero, so the plasmon can be many eV wide, and another zero could have counted. Its energy hasn't been tested against measurement."], "structure": {"cell": {"a": 5.2, "b": 10.006, "c": 4.042}, "sites": [["V", "4g", 0.1498, 0.138, 0], ["Ru", "2b", 0, 0, 0.5], ["Ru", "4g", 0.1732, 0.3904, 0], ["Ru", "4h", 0.1238, 0.7339, 0.5], ["Si", "2d", 0, 0.5, 0.5]], "relaxed_in": "r²SCAN", "starting_structure": "a calculated one from the Alexandria database"}, "values": {"unscreened_plasma_energy_of_free_electrons_eV": 2.84, "least_unscreened_plasma_energy_over_polarisations_eV": 2.41, "polarisation_of_plasmon_and_onset": "along c", "lowest_plasmon_eV": 17.66, "interband_onset_eV": null, "reflectance_percent": {"450 nm": 66, "550 nm": 65, "633 nm": 65, "650 nm": 65}, "permittivity_at_633_nm": {"ε1": 10, "ε2": 49}, "interband_ε2": {"0.5 eV": 42, "0.75 eV": 48, "1 eV": 43, "1.25 eV": 42, "1.5 eV": 55, "2 eV": 48, "3 eV": 33, "5 eV": 10}, "colour_CIELAB": {"L*": 84, "a*": 0, "b*": -1, "C*": 1}, "sunlight_absorbed_by_an_opaque_piece_percent": 36, "daylight_through_a_10_nm_film_percent": 8, "width_of_hyperbolic_range_eV": 0.0, "absorption_of_a_small_sphere_in_water_um2_per_um3": {"400 to 700 nm": 6.2, "700 to 1350 nm": 2.0}, "mean_interband_ε2_from_800_to_2500_nm": 46}, "ground_state": {"method": "r²SCAN", "program": "dft", "energy_above_hull_meV_per_atom": 0, "magnetic_order": "none"}, "notes_on_the_results": {"notes": ["The free electrons' plasma energy is 2.84 eV (2.8 along a, 2.4 along b and 3.3 along c). The plasmon is given for light polarised along c, where the crystal conducts best. That polarisation's ε₁ first rises through zero at 0.39 eV, but with an ε₂ of 43 that is too damped to count as a plasmon. The lowest zero that is sharp, or has little loss, is the plasmon at 17.66 eV.", "Up to 8 eV, the mean ε₂ of the transitions between bands has local peaks of 49 at 0.7 eV and 55 at 1.6 eV. For light polarised along c, the ε₂ of the transitions between bands is already over 1 at 0.3 eV, the lowest energy that is looked at, so no onset is given. A clear window, in which it stays under 1 just above the plasmon, is looked for only where the plasmon lies under 5 eV.", "At 633 nm, depending on the polarisation, it reflects 62% along a, 64% along b and 68% along c, a contrast of 6 points.", "The absorption of a small sphere of it in water has no strong, clear peak between 0.5 and 5 eV, but rises to 43 μm² per μm³ by 5 eV. The sphere's plasmon needs ε₁ near −3.5 and a small ε₂.", "From 2.27 eV to 2.53 eV, ε₁ is negative for one polarisation and positive for another, and that is the widest of several such stretches. But to count as hyperbolic it has to be larger in size than ε₂ in both, and no such range is 0.05 eV wide. Within that stretch it comes nearest at 2.43 eV, where ε is 2.7 + 45i along a, 5.0 + 47i along b and −4.5 + 45i along c."]}, "run_times": {"this_property": ["r²SCAN single point with independent-particle optics (16 atoms, 288 k-points, 144-point k-mesh for the optics, 249 bands, k·p interpolation between the k-points): 4.0 min on 4 vCPUs (AMD EPYC)."]}}